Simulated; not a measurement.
{"material": "amorphous Si₅₆Sr₃₅P₉ oxide", "family": "silicate glasses and oxynitrides", "design": {"base": "Si", "second": "P", "second_percent": 9, "third": "Sr", "third_percent": 35, "fourth": null, "fourth_percent": 0, "nitrogen": 0}, "nominal_atomic_percent": {"O": 62.89, "P": 3.34, "Si": 20.78, "Sr": 12.99}, "method": "One cell of this glass, which learned potentials quenched from the melt and DFT then relaxed. One cell's values scatter about the glass's. Springs kept the hot anions from pairing. So fast a quench leaves more disorder than a real glass has, and the composition may really crystallise or unmix. VASP then calculated the cells in r²SCAN+rVV10 at one k-point, without spin. A cell counts as relaxed if no force is over 0.15 eV/Å. A learned potential proposes how the ions follow a strain or a field, and directions in which it slides are pinned. That can leave one cell's modulus a fifth too high. The moduli are Voigt's averages, an upper bound. Neighbours are counted within 1.32 times the cation's usual distance to its three nearest anions, and their means are over the cations. The mean bond length averages each kind of bond's median. The formation energy is from the elements' crystals and molecules, whose runs had their own cutoff and k-meshes, with no correction. The electrons' responses are plain r²SCAN's. The spectrum is of independent electrons on a finer mesh, with the empty bands raised by HSE06's shift. Tauc's line is fitted where α is 30,000 to 200,000 per cm, and no gap is given where it ends well below the cells' lowest transitions. The index is at 633 nm, from ε∞ in a finite field, with that spectrum's dispersion.", "check_against_measurements": {"summary": "Against measurements on dense films and bulk glasses of oxides and oxynitrides, this method's mean error, and its root-mean-square error in a change, were: density 1% low and 5% (45 cases); Young's modulus 18% low and 21% (29 cases); index 1% high and 3% (34 cases); dielectric constant κ 3% low and 37% (76 cases); Tauc gap 13% low and 23% (31 cases, and 1 with no value). Over amorphous materials of all sorts, they were 1% high and 2% for 50 bond lengths, and 1% high and 13% for 53 coordination numbers. No formation energy or thermal conductivity was compared.", "properties": {"density": {"bar": "met", "least_change_taken_as_resolved": "12%"}, "Young's modulus": {"bar": "missed, with an error in a change of 21% (23% among films), against a bar of 11% and 64% for predicting no change", "least_change_taken_as_resolved": "26%"}, "refractive index": {"bar": "missed, with an error in a change of 4.1% among films, against a bar of 3.5% and 19% for predicting no change", "least_change_taken_as_resolved": "7%"}, "dielectric constant κ": {"bar": "missed, with an error in a change of 37% (45% among films), against a bar of 15% and 90% for predicting no change", "least_change_taken_as_resolved": "45%"}, "Tauc gap": {"bar": "missed, with an error in a change of 23%, against a bar of 9% and 39% for predicting no change", "least_change_taken_as_resolved": "26%"}, "mean bond length": {"bar": "missed, with an error in a change of 2.7% among films, against a bar of 2% and 22% for predicting no change", "least_change_taken_as_resolved": "4%"}, "mean coordination number": {"bar": "missed, with an error in a change of 13% (15% among films), against a bar of 10% and 69% for predicting no change", "least_change_taken_as_resolved": "17%"}}}, "atoms_in_the_cell": {"O": 60, "P": 2, "Si": 21, "Sr": 13}, "density_g_per_cm3": 3.328, "youngs_modulus_gpa": 65.643, "mean_coordination": 4.972, "mean_bond_length_angstrom": 2.086, "formation_energy_ev_per_atom": -3.119, "static_dielectric_constant": 8.398, "refractive_index": 1.606, "tauc_gap_ev": 6.317, "bulk_modulus_gpa": 48.353, "shear_modulus_gpa": 25.768, "electronic_dielectric_constant": 2.543, "hse06_gap_between_levels_at_gamma_ev": 5.938, "failures": [], "structure_from_the_learned_potential": {"cubic_cell_side_angstrom": 11.192, "positions_angstrom": {"O": [[10.966, 3.603, 1.255], [5.156, 11.169, 3.171], [1.299, 4.403, 8.604], [1.025, 9.375, 3.604], [4.04, 5.245, 2.247], [5.568, 6.362, 6.348], [4.973, 4.247, 4.996], [2.221, 9.942, 1.015], [0.973, 9.874, 8.857], [7.74, 9.291, 10.089], [3.663, 9.275, 10.066], [8.339, 7.894, 1.261], [10.133, 4.64, 3.597], [10.672, 6.116, 8.339], [11.182, 2.143, 6.125], [9.718, 11.015, 6.088], [7.655, 0.456, 3.919], [1.237, 11.016, 6.527], [3.317, 2.257, 4.406], [2.17, 5.737, 0.304], [2.22, 7.331, 4.758], [3.122, 9.379, 7.429], [8.277, 2.132, 7.195], [8.873, 1.142, 10.614], [10.859, 0.886, 8.335], [10.163, 6.092, 1.432], [5.193, 10.676, 8.369], [5.103, 7.942, 8.345], [1.717, 1.735, 1.039], [3.929, 4.311, 7.401], [6.726, 1.286, 1.407], [8.039, 4.016, 9.077], [8.318, 6.594, 4.337], [1.855, 6.884, 8.851], [7.216, 8.575, 6.751], [3.611, 2.927, 10.607], [6.299, 8.701, 3.344], [5.356, 1.696, 5.983], [9.106, 10.296, 0.973], [10.749, 6.874, 4.933], [7.32, 6.525, 8.371], [1.295, 5.861, 6.611], [8.465, 6.034, 10.62], [5.893, 2.455, 3.482], [9.487, 4.664, 5.995], [1.939, 1.07, 9.675], [1.304, 5.133, 2.719], [3.669, 9.18, 3.568], [0.583, 2.12, 3.372], [3.928, 0.471, 0.071], [10.149, 8.422, 10.537], [10.287, 1.14, 1.574], [7.48, 5.348, 1.807], [5.937, 5.131, 10.258], [0.666, 8.443, 6.693], [6.207, 2.07, 8.897], [2.365, 7.403, 2.173], [4.898, 9.502, 1.187], [11.048, 11.108, 10.821], [6.533, 4.084, 7.076]], "P": [[0.966, 5.832, 8.217], [9.734, 0.385, 0.347]], "Si": [[4.844, 2.584, 4.753], [1.557, 9.635, 7.332], [2.604, 5.792, 1.826], [6.475, 0.983, 2.946], [8.538, 6.251, 1.045], [0.933, 7.178, 5.701], [6.326, 7.413, 7.39], [10.948, 4.921, 2.211], [2.232, 8.372, 3.465], [7.345, 5.422, 9.608], [9.548, 5.703, 4.802], [10.958, 0.646, 6.654], [3.621, 10.049, 0.321], [0.349, 2.204, 1.819], [8.792, 8.891, 0.013], [0.61, 0.168, 9.417], [5.086, 9.567, 2.832], [2.795, 1.644, 10.995], [7.208, 2.976, 8.05], [5.182, 4.757, 6.543], [4.333, 9.352, 8.554]], "Sr": [[10.215, 3.531, 8.082], [5.719, 3.672, 1.05], [7.045, 11.187, 6.539], [1.193, 7.956, 11.059], [2.31, 0.264, 3.355], [9.123, 2.401, 4.792], [6.003, 6.259, 3.634], [6.541, 0.21, 10.459], [9.304, 8.143, 8.257], [3.597, 5.23, 9.655], [8.68, 9.025, 3.768], [1.556, 3.737, 4.972], [4.018, 1.83, 7.997]]}}, "structure_relaxed_by_dft": {"cubic_cell_side_angstrom": 11.113, "positions_angstrom": {"O": [[10.904, 3.657, 1.194], [5.117, 0.016, 3.135], [1.319, 4.313, 8.583], [0.97, 9.252, 3.61], [4.05, 5.165, 2.169], [5.539, 6.364, 6.261], [4.818, 4.266, 4.941], [2.168, 9.854, 1.016], [1.031, 9.744, 8.858], [7.614, 9.267, 9.918], [3.672, 9.168, 10.02], [8.208, 7.885, 1.182], [10.001, 4.629, 3.511], [10.594, 6.016, 8.321], [11.108, 1.993, 6.06], [9.678, 10.712, 6.075], [7.585, 0.478, 3.955], [1.279, 10.858, 6.502], [3.216, 2.28, 4.246], [2.081, 5.661, 0.33], [2.238, 7.249, 4.76], [3.138, 9.176, 7.378], [8.225, 2.08, 7.064], [8.822, 1.229, 10.402], [10.778, 0.767, 8.272], [10.138, 6.17, 1.415], [5.097, 10.65, 8.313], [5.186, 7.913, 8.297], [1.678, 1.736, 1.051], [3.943, 4.337, 7.415], [6.751, 1.315, 1.408], [8.016, 3.99, 8.929], [8.202, 6.469, 4.482], [1.836, 6.805, 8.83], [7.228, 8.552, 6.599], [3.626, 2.9, 10.562], [6.243, 8.654, 3.435], [5.183, 1.713, 5.916], [8.914, 10.327, 0.872], [10.676, 6.793, 4.904], [7.368, 6.494, 8.224], [1.297, 5.769, 6.599], [8.486, 5.988, 10.503], [5.846, 2.492, 3.452], [9.594, 4.511, 5.95], [1.937, 1.056, 9.623], [1.302, 5.123, 2.759], [3.615, 9.174, 3.613], [0.46, 2.131, 3.345], [3.906, 0.446, 0.127], [10.035, 8.456, 10.422], [10.108, 1.238, 1.507], [7.479, 5.336, 1.779], [5.954, 5.138, 10.134], [0.646, 8.322, 6.697], [6.158, 2.084, 8.756], [2.441, 7.349, 2.18], [4.85, 9.373, 1.237], [10.959, 11.069, 10.778], [6.526, 4.069, 6.893]], "P": [[0.964, 5.739, 8.2], [9.607, 0.461, 0.275]], "Si": [[4.726, 2.608, 4.665], [1.584, 9.485, 7.324], [2.599, 5.732, 1.828], [6.441, 1.011, 2.941], [8.504, 6.268, 0.999], [0.938, 7.08, 5.683], [6.352, 7.39, 7.278], [10.881, 4.954, 2.179], [2.222, 8.3, 3.476], [7.368, 5.407, 9.476], [9.493, 5.605, 4.806], [10.887, 0.503, 6.602], [3.591, 9.937, 0.357], [0.291, 2.236, 1.781], [8.651, 8.898, 11.068], [0.627, 0.118, 9.381], [5.045, 9.514, 2.874], [2.786, 1.626, 10.954], [7.175, 2.971, 7.9], [5.141, 4.766, 6.472], [4.332, 9.267, 8.513]], "Sr": [[10.191, 3.379, 8.058], [5.746, 3.652, 0.997], [6.889, 0.044, 6.52], [1.103, 7.872, 11.034], [2.202, 0.254, 3.34], [9.124, 2.347, 4.672], [5.965, 6.21, 3.57], [6.477, 0.268, 10.366], [9.325, 8.136, 8.148], [3.602, 5.233, 9.656], [8.57, 8.965, 4.171], [1.465, 3.7, 4.96], [3.934, 1.89, 7.972]]}}, "run_times": ["melt and quench on the learned potential PET-MAD-S 1.6 (with VASP's single points, to correct its pressure), 6 runs (96 to 103 atoms): 4,514 to 7,765 s each on 4 vCPUs (AMD EPYC, Intel Xeon).", "r²SCAN+rVV10 relaxation in VASP, 6 runs (96 to 103 atoms): 545 to 1,300 s each on 16 vCPUs (AMD EPYC, Intel Xeon).", "r²SCAN response to a field in VASP, 4 runs (96 to 103 atoms): 1,524 to 2,954 s each on 16 vCPUs (AMD EPYC).", "r²SCAN+rVV10 force constants in VASP, 4 runs (96 to 103 atoms): 515 to 1,137 s each on 16 vCPUs (AMD EPYC, Intel Xeon).", "r²SCAN+rVV10 elastic constants in VASP, 6 runs (96 to 103 atoms): 571 to 1,494 s each on 16 vCPUs (AMD EPYC, Intel Xeon).", "HSE06 levels in VASP, 4 runs (96 to 103 atoms): 217 to 241 s each on 16 vCPUs (AMD EPYC, Intel Xeon).", "r²SCAN optical spectrum in VASP, 4 runs (96 to 103 atoms): 470 to 1,238 s each on 16 vCPUs (AMD EPYC, Intel Xeon)."]}